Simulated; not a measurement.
{"formula": "PdPtSe4", "space_group": "C2/m", "property": "electric field gradients and quadrupole couplings", "method": {"name": "r²SCAN+rVV10", "program": "dft", "known_error": "In our tests on 74 crystals, 83 quadrupole couplings of various elements lay typically 10% from the measured ones, and within 25% four times in five, though small ones can be far off."}, "notes": ["The gradients are for atoms at rest. Vzz is the tensor's principal value of largest size. A site's number counts its element's sites in the structure's order.", "Spin–orbit coupling is left out, which can move the gradients at and beside Pt. In our tests it moved some heavy elements' by next to nothing, and Bi's in Bi₂Se₃ by over half."], "caution": "Some of these results are doubtful; see the notes after them.", "structure": {"cell": {"a": 11.949, "b": 3.747, "c": 6.486, "beta": 122.83}, "sites": [["Pd", "2a", 0, 0, 0], ["Pt", "2d", 0, 0.5, 0.5], ["Se", "4i", 0.1276, 0, 0.4619], ["Se", "4i", 0.3699, 0, 0.0383]], "relaxed_in": "r²SCAN+rVV10", "starting_structure": "a calculated one from the Alexandria database"}, "values": {"sites": {"Pd": {"Vzz_1e21_V_per_m2": null}, "Pt": {"Vzz_1e21_V_per_m2": null}, "Se1": {"Vzz_1e21_V_per_m2": 3.73, "asymmetry": 0.59, "Vzz_axis": "along b"}, "Se2": {"Vzz_1e21_V_per_m2": -3.21, "asymmetry": 0.81, "Vzz_axis": "along b"}}}, "ground_state": {"method": "r²SCAN+rVV10", "program": "dft", "energy_above_hull_meV_per_atom": 3, "magnetic_order": "none"}, "notes_on_the_results": {"notes": ["In 10²¹ V/m², Vzz comes out as +2.51 (asymmetry 0.17) at Pd and +7.33 (asymmetry 0.12) at Pt. That isn't given as a value, since it's what is left of large parts that cancel, on which our codes have disagreed.", "By Löwdin's projections, Se1's p orbital along the axis of Vzz holds 1.41 electrons, and the two across it 1.44 each on average; Se2's p orbital along the axis of Vzz holds 1.45 electrons, and the two across it 1.42 each on average. These counts move charge from anions to cations, so they compare only between sites with like neighbours, and to about 0.03 electron. In our tests an imbalance of under 0.2 electron followed the gradient poorly.", "Where the asymmetry is near 1, Vzz's sign and axis say little."]}, "run_times": {"this_property": ["r²SCAN+rVV10 single point with electric field gradients, 2 runs (6 atoms): 13 s (1,600 k-points) and 24 s (3,456 k-points) on 16 vCPUs (AMD EPYC).", "r²SCAN+rVV10 single point (6 atoms, 864 k-points): 12 s on 16 vCPUs (AMD EPYC).", "Together these used 13 vCPU-minutes."]}}